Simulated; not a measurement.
{"material": "amorphous Hf₀.₅Si₀.₅O₁.₂₂N₀.₅₂ on 4H-SiC", "family": "amorphous insulators on GaN and silicon carbide", "design": {"channel": "4H-SiC", "host": "Si", "guest": "Hf", "share": 0.5, "nitrogen": 0.3}, "what": "one cell of amorphous Hf₀.₅Si₀.₅O₁.₂₂N₀.₅₂", "formula": "Hf21N22O51Si21", "method": "Quenched from the melt with the learned potential PET-MAD, which also gave the vibrations, and relaxed with its cell in r²SCAN (our DFT code). The gap with vibrations is from one snapshot, so its difference from the gap at rest is noisy. A gap is at Γ. It passes over one filled level for every 20 anions, and up to as many empty ones that are spread over fewer than ten atoms. The optical permittivity is from r²SCAN in VASP.", "check_against_measurements": {"summary": "Barriers for holes were compared with 18 photoemission values from three groups, mostly of simple oxides on GaN. A change of insulator within one group's values was 0.63 eV off, against 1.03 eV for predicting no change, but among the metal oxides alone it was hardly better than predicting no change. Barriers for electrons failed the same check (1.6 eV off, no better than no change), and oxynitrides, the interface's own dipole and the other properties are unchecked.", "properties": {"barrier for holes": {"bar": "missed, with an error in a change of 0.63 eV, where 0.5 was allowed and predicting no change gives 1.03", "least_change_taken_as_resolved": "0.65 eV"}}, "failed": {"barrier for electrons": "an error in a change of 1.63 eV, against a bar of 0.50 and 1.60 for predicting no change"}}, "known_limit": "Against 12 measured cases on GaN and SiC, ten of this method's conduction edges were within about 0.8 eV, as often high as low. MgO's was about 3 eV too low, and that of an oxide of Al and Ti 1.5 eV too high. So a change in the barrier for electrons between insulators was no better than predicting none.", "caveats": ["By our own rule, a cell is partly crystallised if its cations' strongest Bragg peak is over half a perfect crystal's. Glassy ones have 0.15 to 0.4 of it, and some lie between.", "The hybrid's gaps of these glasses can miss those of real films by about 2 eV either way. Silica's is 9.9 eV against a measured 8.9 (Afanas'ev and Stesmans, 2000), and MgO's barriers on GaN are 2.3 eV for holes and 0.1 for electrons, against a measured 1.2 and 2.8 (Supardan and colleagues, 2019)."], "quench_ps": 13.8, "partly_crystallised": false, "density_g_cm3": 5.886, "optical_permittivity_zz": 3.688, "gap_ev": {"r2scan": 4.14, "hse06": 5.034, "dielectric_dependent_pbe0": 5.97, "dielectric_dependent_pbe0_with_vibrations": 6.046}, "cations": {"Hf": {"anions_around": 5.81, "median_bond_angstrom": 2.121}, "Si": {"anions_around": 4.0, "median_bond_angstrom": 1.669}}, "largest_force_left_ev_angstrom": 0.03, "structure_from_learned_potential": {"lattice_angstrom": [[11.532, 0.0, 0.0], [0.0, 11.532, 0.0], [0.0, 0.0, 11.532]], "sites_fractional": [["Si", 0.4582, 0.339, 0.4161], ["Hf", 0.8783, 0.6838, 0.7949], ["Hf", 0.9782, 0.891, 0.2953], ["Hf", 0.6437, 0.1986, 0.225], ["Si", 0.8571, 0.1175, 0.4069], ["O", 0.265, 0.5784, 0.2964], ["O", 0.8475, 0.5448, 0.4596], ["N", 0.8669, 0.0691, 0.8069], ["Si", 0.7824, 0.3859, 0.0392], ["O", 0.6258, 0.9791, 0.6433], ["O", 0.9932, 0.8482, 0.8466], ["N", 0.3672, 0.8086, 0.5325], ["Hf", 0.0971, 0.1162, 0.1213], ["O", 0.4521, 0.1856, 0.6495], ["O", 0.6702, 0.103, 0.077], ["O", 0.2469, 0.1059, 0.0431], ["O", 0.7974, 0.6318, 0.2063], ["O", 0.4673, 0.7966, 0.1587], ["O", 0.039, 0.268, 0.0705], ["Hf", 0.3363, 0.7514, 0.8542], ["O", 0.0586, 0.3635, 0.8341], ["Si", 0.4977, 0.7727, 0.476], ["Hf", 0.0631, 0.4281, 0.1518], ["Hf", 0.2077, 0.7268, 0.5412], ["O", 0.6972, 0.8816, 0.8727], ["O", 0.9105, 0.8419, 0.4434], ["Si", 0.2891, 0.5212, 0.9726], ["N", 0.6627, 0.4309, 0.9575], ["O", 0.2741, 0.9134, 0.1504], ["Hf", 0.7864, 0.4985, 0.305], ["O", 0.9435, 0.8268, 0.1439], ["Si", 0.9421, 0.8458, 0.5799], ["Si", 0.9099, 0.0763, 0.6618], ["O", 0.1707, 0.1625, 0.5651], ["O", 0.5208, 0.2981, 0.2978], ["N", 0.0589, 0.6069, 0.1916], ["N", 0.2515, 0.561, 0.5843], ["Si", 0.5071, 0.5645, 0.3171], ["N", 0.563, 0.6875, 0.9729], ["Si", 0.2331, 0.9266, 0.2858], ["O", 0.2966, 0.0024, 0.6619], ["Si", 0.0608, 0.5095, 0.8338], ["N", 0.9899, 0.0516, 0.0077], ["Hf", 0.5321, 0.4041, 0.0851], ["Si", 0.5458, 0.1188, 0.01], ["N", 0.0111, 0.966, 0.6356], ["O", 0.55, 0.8888, 0.4154], ["O", 0.5434, 0.0093, 0.2388], ["N", 0.707, 0.6462, 0.7783], ["Si", 0.3127, 0.9817, 0.0317], ["Hf", 0.1337, 0.9537, 0.7682], ["O", 0.6656, 0.8659, 0.0904], ["O", 0.4146, 0.4486, 0.9628], ["N", 0.3258, 0.2916, 0.4514], ["O", 0.1134, 0.0125, 0.2695], ["O", 0.1027, 0.6075, 0.4215], ["Hf", 0.8771, 0.942, 0.9276], ["Si", 0.6756, 0.7826, 0.9738], ["O", 0.3417, 0.382, 0.693], ["O", 0.1219, 0.1319, 0.8018], ["N", 0.1608, 0.8033, 0.3341], ["O", 0.6287, 0.5137, 0.36], ["O", 0.5099, 0.1072, 0.4433], ["N", 0.2143, 0.5372, 0.8353], ["N", 0.4953, 0.5574, 0.1716], ["Si", 0.4698, 0.324, 0.6588], ["O", 0.4758, 0.6877, 0.3687], ["O", 0.9343, 0.394, 0.2993], ["Hf", 0.6364, 0.821, 0.7065], ["Si", 0.1497, 0.6581, 0.2924], ["Hf", 0.3301, 0.126, 0.5225], ["N", 0.3318, 0.6576, 0.0125], ["O", 0.7075, 0.2363, 0.6726], ["N", 0.4606, 0.8367, 0.7631], ["O", 0.5372, 0.3508, 0.5345], ["O", 0.5907, 0.7289, 0.5681], ["O", 0.9989, 0.5991, 0.93], ["Hf", 0.6496, 0.1209, 0.5622], ["Si", 0.0239, 0.3284, 0.3877], ["Hf", 0.5799, 0.5546, 0.8431], ["Si", 0.3576, 0.8735, 0.6637], ["O", 0.8261, 0.2864, 0.9413], ["N", 0.9709, 0.547, 0.7217], ["O", 0.202, 0.4504, 0.0555], ["O", 0.8141, 0.7386, 0.9692], ["O", 0.5544, 0.3831, 0.7581], ["N", 0.7132, 0.3504, 0.166], ["N", 0.3298, 0.0002, 0.3694], ["O", 0.7304, 0.1798, 0.378], ["O", 0.4208, 0.4747, 0.3883], ["O", 0.834, 0.8053, 0.6647], ["N", 0.8244, 0.071, 0.5413], ["Hf", 0.9877, 0.5524, 0.5464], ["Hf", 0.9238, 0.6602, 0.0949], ["Hf", 0.1087, 0.2774, 0.6641], ["Si", 0.4758, 0.9945, 0.3645], ["N", 0.0703, 0.3886, 0.5151], ["O", 0.418, 0.5949, 0.764], ["O", 0.9723, 0.2, 0.4017], ["O", 0.4982, 0.2295, 0.0882], ["N", 0.463, 0.9956, 0.0284], ["N", 0.2291, 0.7985, 0.7147], ["O", 0.9549, 0.2145, 0.672], ["Hf", 0.6796, 0.2742, 0.8306], ["Hf", 0.2406, 0.4582, 0.4277], ["O", 0.2618, 0.9096, 0.92], ["O", 0.896, 0.4639, 0.0745], ["Hf", 0.9802, 0.1938, 0.8922], ["Si", 0.5387, 0.914, 0.1296], ["Si", 0.3057, 0.5207, 0.7149], ["Si", 0.4608, 0.6735, 0.0849], ["O", 0.5681, 0.1591, 0.879], ["O", 0.1377, 0.3502, 0.2992], ["O", 0.8783, 0.0312, 0.2978], ["O", 0.0319, 0.7342, 0.5902]]}, "structure_after_r2scan": {"lattice_angstrom": [[11.39, -0.137, -0.007], [-0.137, 11.66, -0.315], [-0.007, -0.315, 11.614]], "sites_fractional": [["Si", 0.4539, 0.338, 0.4218], ["Hf", 0.8832, 0.6861, 0.7957], ["Hf", 0.9827, 0.8773, 0.3062], ["Hf", 0.6465, 0.2051, 0.2232], ["Si", 0.8698, 0.1149, 0.3926], ["O", 0.2659, 0.5763, 0.2949], ["O", 0.8443, 0.5478, 0.4538], ["N", 0.8691, 0.0668, 0.7971], ["Si", 0.7807, 0.385, 0.0342], ["O", 0.6497, 0.974, 0.6413], ["O", 0.9965, 0.8503, 0.8449], ["N", 0.3727, 0.8074, 0.5331], ["Hf", 0.0608, 0.1121, 0.1449], ["O", 0.4395, 0.196, 0.6533], ["O", 0.6584, 0.1077, 0.0745], ["O", 0.2164, 0.0853, 0.0751], ["O", 0.7902, 0.6276, 0.1957], ["O", 0.4763, 0.8005, 0.162], ["O", 0.0429, 0.2628, 0.0709], ["Hf", 0.3415, 0.7567, 0.855], ["O", 0.0638, 0.3721, 0.8329], ["Si", 0.5016, 0.7732, 0.4707], ["Hf", 0.0649, 0.4278, 0.143], ["Hf", 0.212, 0.7237, 0.5411], ["O", 0.6945, 0.8805, 0.8738], ["O", 0.9036, 0.837, 0.4502], ["Si", 0.2894, 0.5299, 0.9666], ["N", 0.6648, 0.4334, 0.9522], ["O", 0.2764, 0.8959, 0.159], ["Hf", 0.7839, 0.5011, 0.2948], ["O", 0.9545, 0.8174, 0.1527], ["Si", 0.9445, 0.8427, 0.5834], ["Si", 0.9262, 0.0789, 0.6591], ["O", 0.1731, 0.1711, 0.5911], ["O", 0.5288, 0.2778, 0.321], ["N", 0.0538, 0.6036, 0.1943], ["N", 0.2507, 0.5587, 0.582], ["Si", 0.5038, 0.5601, 0.3092], ["N", 0.5675, 0.6894, 0.9731], ["Si", 0.2339, 0.9198, 0.2922], ["O", 0.3015, 0.9995, 0.6623], ["Si", 0.0614, 0.5151, 0.8321], ["N", 0.958, 0.0586, 0.0187], ["Hf", 0.5286, 0.4073, 0.0711], ["Si", 0.5311, 0.1234, 0.0133], ["N", 0.0191, 0.9639, 0.6349], ["O", 0.5533, 0.8855, 0.4082], ["O", 0.5461, 0.0158, 0.2464], ["N", 0.7094, 0.6472, 0.7747], ["Si", 0.2976, 0.975, 0.0487], ["Hf", 0.1373, 0.9486, 0.7739], ["O", 0.6664, 0.8796, 0.0881], ["O", 0.4121, 0.454, 0.9539], ["N", 0.3183, 0.2909, 0.4546], ["O", 0.1145, 0.9989, 0.2779], ["O", 0.1041, 0.6003, 0.4214], ["Hf", 0.8693, 0.9481, 0.9129], ["Si", 0.6788, 0.7881, 0.9757], ["O", 0.3284, 0.3876, 0.6977], ["O", 0.1262, 0.1096, 0.8348], ["N", 0.1636, 0.7969, 0.3437], ["O", 0.6258, 0.5126, 0.3523], ["O", 0.5149, 0.0991, 0.4622], ["N", 0.2151, 0.5506, 0.8326], ["N", 0.4956, 0.5591, 0.1639], ["Si", 0.4587, 0.3317, 0.6618], ["O", 0.4718, 0.6807, 0.3677], ["O", 0.9275, 0.3917, 0.2909], ["Hf", 0.6415, 0.8187, 0.7037], ["Si", 0.1496, 0.6533, 0.2947], ["Hf", 0.3259, 0.1269, 0.53], ["N", 0.3358, 0.6641, 0.0108], ["O", 0.703, 0.2322, 0.6709], ["N", 0.4669, 0.8413, 0.7634], ["O", 0.522, 0.3723, 0.5436], ["O", 0.5971, 0.7326, 0.5591], ["O", 0.9969, 0.6032, 0.9284], ["Hf", 0.6692, 0.1084, 0.558], ["Si", 0.0206, 0.3315, 0.3723], ["Hf", 0.5832, 0.5556, 0.8408], ["Si", 0.3628, 0.8739, 0.6658], ["O", 0.8194, 0.281, 0.9379], ["N", 0.9752, 0.5468, 0.7181], ["O", 0.1987, 0.4587, 0.0433], ["O", 0.8177, 0.746, 0.9699], ["O", 0.5496, 0.3826, 0.7622], ["N", 0.709, 0.3576, 0.1606], ["N", 0.3318, 0.9975, 0.3765], ["O", 0.744, 0.1738, 0.3646], ["O", 0.4173, 0.4621, 0.3689], ["O", 0.8382, 0.8034, 0.6705], ["N", 0.8494, 0.086, 0.5313], ["Hf", 0.9831, 0.5539, 0.5425], ["Hf", 0.9233, 0.6589, 0.0928], ["Hf", 0.1115, 0.3075, 0.656], ["Si", 0.4794, 0.9934, 0.3704], ["N", 0.0585, 0.3863, 0.506], ["O", 0.4239, 0.5976, 0.7601], ["O", 0.9872, 0.1956, 0.3608], ["O", 0.4882, 0.2381, 0.0926], ["N", 0.4503, 0.9998, 0.0398], ["N", 0.2362, 0.7952, 0.7147], ["O", 0.9735, 0.2142, 0.6918], ["Hf", 0.6704, 0.2714, 0.8292], ["Hf", 0.2407, 0.4567, 0.42], ["O", 0.2571, 0.9037, 0.9283], ["O", 0.9003, 0.4602, 0.0668], ["Hf", 0.9867, 0.1914, 0.8953], ["Si", 0.5377, 0.9228, 0.132], ["Si", 0.3048, 0.5284, 0.7124], ["Si", 0.4657, 0.6775, 0.0849], ["O", 0.5536, 0.1631, 0.8841], ["O", 0.1376, 0.3592, 0.291], ["O", 0.8878, 0.0173, 0.2901], ["O", 0.0334, 0.7328, 0.5886]]}, "run_times": ["r²SCAN and HSE06 on the channel's crystal in our DFT code (8 atoms): 8 s on 16 vCPUs (Intel Xeon).", "melt, quench and vibrations of the glass with PET-MAD, 6 runs (115 atoms): 854 to 1,051 s each on 4 vCPUs (Intel Xeon).", "r²SCAN relaxation of the glass in our DFT code, 6 runs (115 atoms): 236 to 653 s each on 16 vCPUs (AMD EPYC, Intel Xeon).", "levels of the glass in our DFT code, once with HSE06 and twice with dielectric-dependent PBE0, 6 runs (115 atoms): 371 to 862 s each on 16 vCPUs (AMD EPYC, Intel Xeon).", "melt and quench of the insulator on the channel with PET-MAD, 10 runs (288 atoms): 654 to 2,501 s each on 16 vCPUs (AMD EPYC, Intel Xeon).", "r²SCAN relaxation of the stack in our DFT code, 10 runs (384 atoms): 278 to 781 s each on 16 vCPUs (AMD EPYC, Intel Xeon)."]}